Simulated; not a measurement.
{"material": "amorphous Zr₇₂Hf₂₈ oxynitride with 16% N", "family": "amorphous high-κ oxides", "design": {"base": "Zr", "second": "Hf", "second_percent": 28, "third": null, "third_percent": 0, "fourth": null, "fourth_percent": 0, "nitrogen": 16}, "nominal_atomic_percent": {"Hf": 9.82, "N": 10.39, "O": 54.55, "Zr": 25.25}, "method": "One cell of this glass, which learned potentials quenched from the melt and DFT then relaxed. One cell's values scatter about the glass's. Springs kept the hot anions from pairing. So fast a quench leaves more disorder than a real glass has, and the composition may really crystallise or unmix. VASP then calculated the cells in r²SCAN+rVV10 at one k-point, without spin. A cell counts as relaxed if no force is over 0.15 eV/Å. A learned potential proposes how the ions follow a strain or a field, and directions in which it slides are pinned. That can leave one cell's modulus a fifth too high. The moduli are Voigt's averages, an upper bound. Neighbours are counted within 1.32 times the cation's usual distance to its three nearest anions, and their means are over the cations. The mean bond length averages each kind of bond's median. The formation energy is from the elements' crystals and molecules, whose runs had their own cutoff and k-meshes, with no correction. The electrons' responses are plain r²SCAN's. The spectrum is of independent electrons on a finer mesh, with the empty bands raised by HSE06's shift. Tauc's line is fitted where α is 30,000 to 200,000 per cm, and no gap is given where it ends well below the cells' lowest transitions. The index is at 633 nm, from ε∞ in a finite field, with that spectrum's dispersion.", "check_against_measurements": {"summary": "Against measurements on dense films and bulk glasses of oxides and oxynitrides, this method's mean error, and its root-mean-square error in a change, were: density 1% low and 5% (45 cases); Young's modulus 18% low and 21% (29 cases); index 1% high and 3% (34 cases); dielectric constant κ 3% low and 37% (76 cases); Tauc gap 13% low and 23% (31 cases, and 1 with no value). Over amorphous materials of all sorts, they were 1% high and 2% for 50 bond lengths, and 1% high and 13% for 53 coordination numbers. No formation energy or thermal conductivity was compared.", "properties": {"density": {"bar": "met", "least_change_taken_as_resolved": "12%"}, "Young's modulus": {"bar": "missed, with an error in a change of 21% (23% among films), against a bar of 11% and 64% for predicting no change", "least_change_taken_as_resolved": "26%"}, "refractive index": {"bar": "missed, with an error in a change of 4.1% among films, against a bar of 3.5% and 19% for predicting no change", "least_change_taken_as_resolved": "7%"}, "dielectric constant κ": {"bar": "missed, with an error in a change of 37% (45% among films), against a bar of 15% and 90% for predicting no change", "least_change_taken_as_resolved": "57%"}, "Tauc gap": {"bar": "missed, with an error in a change of 23%, against a bar of 9% and 39% for predicting no change", "least_change_taken_as_resolved": "26%"}, "mean bond length": {"bar": "missed, with an error in a change of 2.7% among films, against a bar of 2% and 22% for predicting no change", "least_change_taken_as_resolved": "4%"}, "mean coordination number": {"bar": "missed, with an error in a change of 13% (15% among films), against a bar of 10% and 69% for predicting no change", "least_change_taken_as_resolved": "17%"}}}, "known_limit": "In the comparison with measurements, five of nine films with much La or Zr had a calculated κ of 1.6 to 1.8 times the measured one, though two of LaLuO₃ had a third too little. So a rise in κ that comes from adding either may not be real.", "atoms_in_the_cell": {"Hf": 10, "N": 10, "O": 53, "Zr": 24}, "density_g_per_cm3": 6.693, "youngs_modulus_gpa": 158.384, "mean_coordination": 6.265, "mean_bond_length_angstrom": 2.125, "formation_energy_ev_per_atom": -3.335, "static_dielectric_constant": 23.188, "refractive_index": 2.284, "tauc_gap_ev": 3.824, "bulk_modulus_gpa": 142.577, "shear_modulus_gpa": 60.229, "electronic_dielectric_constant": 4.98, "hse06_gap_between_levels_at_gamma_ev": 3.835, "failures": [], "structure_from_the_learned_potential": {"cubic_cell_side_angstrom": 10.734, "positions_angstrom": {"Hf": [[6.078, 10.401, 5.832], [7.219, 8.931, 0.381], [0.669, 8.707, 0.782], [0.719, 6.966, 4.058], [5.724, 6.08, 5.809], [9.658, 9.081, 8.898], [1.775, 0.834, 8.829], [9.592, 3.402, 2.491], [9.246, 4.8, 5.656], [4.242, 5.288, 3.057]], "N": [[2.565, 9.975, 7.698], [2.613, 9.001, 0.385], [5.367, 6.898, 3.866], [8.428, 1.626, 3.222], [10.44, 6.595, 5.919], [4.42, 9.941, 4.636], [1.045, 7.131, 9.86], [7.776, 9.656, 9.117], [3.134, 1.208, 10.459], [6.998, 7.076, 10.178]], "O": [[8.051, 10.607, 1.277], [2.057, 7.274, 7.29], [4.935, 4.39, 4.765], [2.497, 1.559, 4.741], [9.437, 7.141, 8.365], [7.286, 4.121, 6.279], [7.8, 6.413, 5.031], [6.772, 6.366, 7.589], [5.935, 2.54, 2.987], [0.525, 10.002, 9.701], [10.711, 4.89, 9.88], [10.611, 4.768, 4.031], [0.524, 2.009, 10.352], [5.269, 1.74, 5.388], [4.703, 4.866, 7.214], [0.732, 7.029, 1.977], [3.237, 3.277, 2.794], [10.288, 0.21, 4.736], [8.092, 4.259, 3.701], [7.158, 8.741, 6.502], [1.702, 8.765, 4.521], [5.401, 0.159, 2.227], [9.745, 8.323, 3.975], [5.977, 1.932, 10.534], [5.605, 2.553, 8.073], [4.421, 7.553, 9.264], [2.226, 3.914, 5.957], [2.368, 5.705, 3.872], [8.453, 1.737, 8.513], [5.251, 8.37, 1.261], [8.207, 4.462, 9.443], [7.245, 9.797, 4.183], [10.114, 4.374, 7.467], [7.571, 1.015, 6.107], [8.738, 2.783, 0.779], [5.934, 5.331, 1.805], [0.157, 10.093, 2.21], [4.733, 7.735, 6.56], [2.681, 3.864, 10.705], [0.239, 1.722, 7.806], [3.41, 6.049, 1.272], [8.894, 5.518, 1.553], [9.375, 8.276, 0.161], [5.479, 10.319, 7.716], [9.424, 2.764, 5.448], [5.247, 4.664, 9.854], [5.671, 10.085, 10.25], [7.568, 8.091, 2.323], [9.767, 9.669, 6.961], [3.007, 2.388, 8.095], [2.743, 0.596, 2.285], [0.574, 2.084, 2.965], [0.69, 4.092, 1.651]], "Zr": [[1.651, 3.635, 4.127], [8.957, 10.305, 3.125], [1.326, 0.122, 3.804], [6.657, 0.744, 8.927], [9.858, 3.05, 9.253], [7.215, 2.605, 4.694], [4.195, 2.845, 9.716], [4.299, 1.347, 3.56], [4.02, 10.339, 0.712], [7.439, 6.142, 2.9], [1.839, 2.319, 1.122], [9.58, 1.069, 6.515], [1.522, 5.579, 0.549], [4.011, 3.179, 6.459], [2.553, 8.352, 9.1], [6.202, 8.231, 8.281], [5.114, 6.436, 0.127], [7.129, 1.688, 1.533], [6.589, 4.421, 8.272], [8.905, 6.179, 10.377], [0.446, 6.123, 7.935], [5.652, 8.823, 3.216], [8.988, 8.075, 5.775], [3.094, 8.825, 6.095]]}}, "structure_relaxed_by_dft": {"cubic_cell_side_angstrom": 10.718, "positions_angstrom": {"Hf": [[6.069, 10.389, 5.816], [7.21, 8.936, 0.389], [0.665, 8.708, 0.78], [0.719, 6.947, 4.05], [5.734, 6.063, 5.811], [9.644, 9.084, 8.878], [1.759, 0.838, 8.809], [9.58, 3.395, 2.509], [9.235, 4.8, 5.652], [4.255, 5.248, 3.048]], "N": [[2.558, 9.961, 7.692], [2.621, 8.987, 0.375], [5.388, 6.863, 3.864], [8.392, 1.628, 3.218], [10.433, 6.585, 5.919], [4.406, 9.933, 4.62], [1.038, 7.121, 9.847], [7.764, 9.658, 9.095], [3.11, 1.199, 10.434], [7.0, 7.079, 10.179]], "O": [[8.054, 10.614, 1.253], [2.062, 7.257, 7.268], [4.95, 4.365, 4.768], [2.481, 1.555, 4.743], [9.43, 7.148, 8.349], [7.277, 4.116, 6.265], [7.801, 6.401, 5.036], [6.774, 6.343, 7.595], [5.9, 2.557, 2.959], [0.533, 9.987, 9.687], [10.696, 4.888, 9.872], [10.587, 4.791, 4.012], [0.5, 1.989, 10.35], [5.253, 1.726, 5.365], [4.702, 4.855, 7.212], [0.76, 7.033, 1.965], [3.241, 3.264, 2.801], [10.256, 0.188, 4.72], [8.072, 4.262, 3.693], [7.143, 8.717, 6.496], [1.703, 8.751, 4.509], [5.409, 0.154, 2.221], [9.737, 8.277, 3.953], [5.941, 1.899, 10.507], [5.567, 2.543, 8.037], [4.411, 7.511, 9.258], [2.216, 3.924, 5.95], [2.383, 5.697, 3.864], [8.408, 1.775, 8.498], [5.246, 8.346, 1.269], [8.196, 4.469, 9.441], [7.244, 9.774, 4.199], [10.091, 4.363, 7.459], [7.54, 1.037, 6.115], [8.725, 2.806, 0.787], [5.951, 5.317, 1.81], [0.157, 10.086, 2.208], [4.736, 7.719, 6.558], [2.669, 3.851, 10.697], [0.212, 1.713, 7.799], [3.419, 6.017, 1.281], [8.912, 5.535, 1.557], [9.369, 8.285, 0.154], [5.456, 10.287, 7.692], [9.429, 2.767, 5.404], [5.254, 4.64, 9.85], [5.652, 10.023, 10.201], [7.569, 8.119, 2.329], [9.752, 9.667, 6.946], [2.969, 2.396, 8.086], [2.738, 0.581, 2.275], [0.568, 2.078, 2.971], [0.692, 4.077, 1.663]], "Zr": [[1.642, 3.635, 4.122], [8.935, 10.275, 3.102], [1.32, 0.113, 3.808], [6.635, 0.738, 8.891], [9.833, 3.053, 9.244], [7.172, 2.627, 4.683], [4.172, 2.84, 9.696], [4.281, 1.347, 3.539], [4.022, 10.332, 0.701], [7.454, 6.148, 2.896], [1.814, 2.3, 1.114], [9.553, 1.08, 6.486], [1.521, 5.569, 0.575], [4.004, 3.169, 6.444], [2.555, 8.33, 9.088], [6.187, 8.22, 8.276], [5.121, 6.41, 0.138], [7.122, 1.706, 1.522], [6.589, 4.392, 8.259], [8.903, 6.179, 10.36], [0.46, 6.103, 7.927], [5.633, 8.8, 3.22], [8.978, 8.072, 5.772], [3.092, 8.802, 6.09]]}}, "run_times": ["melt and quench on the learned potential PET-MAD-S 1.6 (with VASP's single points, to correct its pressure), 6 runs (97 to 100 atoms): 6,239 to 11,391 s each on 4 vCPUs (AMD EPYC).", "r²SCAN+rVV10 relaxation in VASP, 6 runs (97 to 100 atoms): 355 to 1,494 s each on 16 vCPUs (AMD EPYC).", "r²SCAN response to a field in VASP, 4 runs (97 to 100 atoms): 1,178 to 2,354 s each on 16 vCPUs (AMD EPYC, Intel Xeon).", "r²SCAN+rVV10 force constants in VASP, 4 runs (97 to 100 atoms): 431 to 1,132 s each on 16 vCPUs (AMD EPYC, Intel Xeon).", "r²SCAN+rVV10 elastic constants in VASP, 6 runs (97 to 100 atoms): 771 to 1,853 s each on 16 vCPUs (AMD EPYC, Intel Xeon).", "HSE06 levels in VASP, 4 runs (97 to 100 atoms): 257 to 354 s each on 16 vCPUs (AMD EPYC).", "r²SCAN optical spectrum in VASP, 4 runs (97 to 100 atoms): 678 to 992 s each on 16 vCPUs (AMD EPYC, Intel Xeon)."]}